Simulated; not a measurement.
{"formula": "ScIr", "space_group": "Pm-3m", "property": "relaxed structure and ground state", "method": {"name": "RPBE", "program": "dft", "in_general": "The crystal is relaxed with density functional theory in a plane-wave PAW code, using RPBE, a GGA functional, with spin. DFT starts from a learned potential's guess (PET-MAD or PET-OMat) where that lies near the starting structure, and from the starting structure too where the guess goes far. A few collinear magnetic orders are tried wherever a moment survives, and the relaxation keeps the starting symmetry unless such an order lowers it. All this is at 0 K, for perfectly ordered crystals, without zero-point energy, spin–orbit coupling, a Hubbard U or long-range dispersion forces."}, "structure": {"cell": {"a": 3.252}, "sites": [["Sc", "1a", 0, 0, 0], ["Ir", "1b", 0.5, 0.5, 0.5]], "relaxed_in": "RPBE", "starting_structure": "a measured one from the Crystallography Open Database", "before_relaxation": {"space_group": "Pm-3m", "cell": {"a": 3.206}, "sites": [["Sc", "1a", 0, 0, 0], ["Ir", "1b", 0.5, 0.5, 0.5]]}}, "values": {"volume_Å3_per_atom": 17.19, "density_g_per_cm3": 11.45, "formation_energy_eV_per_atom": -0.995, "band_gap_eV": 0.0, "magnetic_order": "none"}, "measured": ["Measured at an unlisted temperature: a = 3.206 Å (Transactions of the Metallurgical Society of AIME 224, 1082, 1962; COD 1537629). The relaxed volume is 4.4% larger."], "notes_on_the_results": {"notes": ["Relaxed ScIr: space group Pm-3m, 2 atoms in the primitive cell, 17.19 Å³ per atom, 11.45 g/cm³", "Neighbours: Sc has 8 Ir at 2.82 Å and 6 Sc at 3.25 Å. Ir has 8 Sc at 2.82 Å and 6 Ir at 3.25 Å.", "Formation energy: −0.995 eV per atom, from hcp Sc (space group P6_3/mmc, ferromagnetic in RPBE, unlike the real metal) and fcc Ir (space group Fm-3m).", "Magnetism: no moments. No lower state came from starting with parallel spins.", "Band gap (RPBE): none, as the valence and conduction bands overlap, by at least 0.56 eV. The density of states at the Fermi level, averaged over about 0.1 eV, is 0.24 per eV per atom."]}, "run_times": {"this_calculation": ["RPBE single point, 4 runs (2 atoms): from 1 s (1,458 k-points, light settings) to 3 s (1,458 k-points, spin-polarised, light settings) on 4 vCPUs, summing to 8 s.", "RPBE relaxation, 2 runs (2 atoms): 5 s (6,912 k-points, 2 steps) and 9 s (2,916 k-points, 5 steps) on 4 vCPUs (AMD EPYC).", "RPBE single point with band energies, 4 runs (2 atoms, 1,372 k-points): from 1 s (bands at 12 k-points) to 4 s (bands at 653 k-points) on 4 vCPUs, summing to 9 s.", "Together these used 2.1 vCPU-minutes."]}}